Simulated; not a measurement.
{"formula": "BaZnGeSe4", "space_group": "Ama2", "property": "band gap", "method": {"name": "HSE06, without phonons or spin–orbit coupling, but for the values that name the coupling", "program": "dft", "known_error": "In our tests on 150 semiconductors to which it gave 1 to 4 eV, HSE06 missed the measured gap by 0.3 eV on average, and was up to about 1 eV too narrow in ionic ones."}, "notes": ["The change that spin–orbit coupling makes to the gap is from HSE06 made self-consistent with it.", "In our tests on 16 gaps under 4 eV, HSE06 with the coupling was 0.2 eV narrower than measured on average, and it can be 1 eV narrower in an ionic crystal.", "Coordinates of k are in the reciprocal axes of the conventional cell."], "values": {"band_gap_eV": 2.43, "gap_type": "indirect", "valence_top_at": "Γ", "conduction_bottom_at": "zone-boundary point k = (0, 1, 0)", "least_direct_gap_eV": 2.54, "least_direct_gap_at": "zone-boundary point k = (0, 1, 0)", "band_gap_with_spin_orbit_eV": 2.28, "least_direct_gap_with_spin_orbit_eV": 2.52}, "measured": ["Measured: band gap 2.46 eV (powder)."], "structure": {"cell": {"a": 11.321, "b": 11.262, "c": 6.266}, "sites": [["Ba", "4a", 0, 0, 0], ["Zn", "4b", 0.25, 0.2455, 0.4927], ["Ge", "4b", 0.25, 0.2602, 0.9944], ["Se", "4b", 0.25, 0.0908, 0.7664], ["Se", "4b", 0.25, 0.4178, 0.7475], ["Se", "8c", 0.0867, 0.2548, 0.2306]], "relaxed_in": "r²SCAN+rVV10", "starting_structure": "a calculated one from the Open Quantum Materials Database"}, "ground_state": {"method": "r²SCAN+rVV10", "program": "dft", "energy_above_hull_meV_per_atom": 0, "band_gap_eV": 1.82, "magnetic_order": "none"}, "run_times": {"this_property": ["HSE06 single point with band energies, 2 runs (14 atoms, bands at 4 k-points): 42 s (24 k-points) and 56 s (16 k-points) on 16 vCPUs (AMD EPYC).", "r²SCAN+SOC single point with band energies (14 atoms, 16 k-points, with a search for the band edges over many further k-points): 36 s on 16 vCPUs (AMD EPYC).", "HSE06+SOC single point (14 atoms, 16 k-points): 1.8 min on 16 vCPUs (AMD EPYC).", "r²SCAN single point, 2 runs (14 atoms): 19 s (24 k-points) and 41 s (108 k-points) on 4 vCPUs (AMD EPYC).", "r²SCAN single point with band energies (14 atoms, 24 k-points, bands at 50 k-points): 20 s on 16 vCPUs (AMD EPYC).", "r²SCAN single point with band energies, 2 runs (14 atoms, 24 k-points): 27 s (bands at 6 k-points) and 32 s (bands at 14 k-points) on 4 vCPUs (AMD EPYC).", "Together these used 78 vCPU-minutes."]}}